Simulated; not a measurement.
{"material": "amorphous AlTaO₄ on InGaSb₂", "family": "amorphous insulators on silicon, germanium and other cubic channels", "design": {"channel": "InGaSb2", "host": "Ta", "guest": "Al", "share": 0.5, "nitrogen": 0}, "what": "one periodic stack of amorphous AlTaO₄ and InGaSb₂(001), with two interfaces", "formula": "Al29Ga24In24Ta29O128Sb40", "method": "A stack is periodic, with two abrupt interfaces on InGaSb₂(001), and has no native oxide, interlayer, hydrogen or fixed charge. Both of the channel's faces end in Ga and In. The insulator has just enough extra anions to take the electrons of the faces' cut bonds. The channel is an unstrained, ordered cell of eight atoms, and not a random alloy. The insulator was melted and quenched between the faces by the learned potential PET-MAD, with every mass set to 25 u, under restraints that keep the channel whole, its back bonds free of anions, the anions apart and the film unpolarised. Then r²SCAN relaxed it for up to about eight steps at one k-point, with the channel's inner planes held, and lined up the two sides by the potentials at their atoms. The insulator's edges are medians over 6 cells of the glass alone, which PET-MAD quenched and r²SCAN relaxed. They are from PBE0 with 1/ε∞ of exact exchange, in one snapshot of PET-MAD's zero-point and 300 K vibrations. The channel's edges are HSE06's at r²SCAN's lattice, with the valence edge raised as spin–orbit coupling raises r²SCAN's. The code is our DFT code, but for the channel's lattice and spin–orbit shift and the glass's ε∞, which are VASP's.", "check_against_measurements": {"summary": "This method failed its check, against internal photoemission from one group on 12 channels and photoemission from seven groups on silicon. Between channels, a change in the insulator's conduction edge over the channel's valence edge was 0.68 eV off (root mean square), where 0.5 was allowed and predicting no change gives 0.70. A change of insulator was 0.69 eV off for electrons, against 0.64, and 0.87 for holes, against 0.92. Without silica, both were about twice as far off as predicting no change. Against internal photoemission, the conduction edges of insulators other than silica lay 0.5 eV too low on silicon, on average, and 0.5 eV too high on germanium. Barriers for holes were 0.7 eV too high on average, and Al₂O₃'s and HfO₂'s on silicon 0.9 to 2.3 eV too high. Nine of the alloy channels weren't compared, SiGe among them. The channel's gap, which the barrier for electrons subtracts, is unchecked, as are the density, the permittivity and the bonds.", "properties": {}}, "caveats": ["The potential feels no long-range field, and it sets where the ions near the interface end up, and so the interface's dipole. Melting eight pairs again in r²SCAN moved their mean barriers by up to 0.7 eV, and the standard errors leave that out.", "A stack has a gap if r²SCAN gives it over 0.3 eV at its one k-point. The others are averaged in, and the mean is unsound if they are the majority.", "By our own rule, a cell is partly crystallised if its cations' strongest Bragg peak is over half a perfect crystal's. Glassy ones have 0.15 to 0.4 of it, and some lie between.", "The hybrid's gaps of these glasses can miss those of real films by about 2 eV either way. Silica's is 9.9 eV against a measured 8.9 (Afanas'ev and Stesmans, 2000)."], "caution": "Some of these results are doubtful; see the notes after them.", "this_stack": {"electron_barrier_ev": 2.478, "hole_barrier_ev": 3.763, "r2scan_gap_at_one_k_point_ev": 1.068}, "mean_of_all_stacks": {"electron_barrier_ev": 2.535, "hole_barrier_ev": 3.706, "percent_with_a_gap": 100.0}, "partly_crystallised": false, "strongest_bragg_peak_of_the_cations": 0.174, "mean_atom_of_the_channel_faces": {"bonds_to_insulator_anions": 2.438, "bonds_to_insulator_cations": 0.25, "bonds_along_the_face": 0.0, "share_with_under_four_bonds": 0.0}, "largest_force_left_ev_angstrom": 0.096, "quench_ps": 13.8, "structure_from_learned_potential": {"lattice_angstrom": [[12.697, 0.0, 0.0], [0.0, 12.697, 0.0], [0.0, 0.0, 34.634]], "sites_fractional": [["Ga", 0.9607, 0.9427, 0.4621], ["In", 0.2278, 0.2334, 0.4667], ["Ga", 0.9956, 0.5092, 0.4621], ["In", 0.2138, 0.7436, 0.4656], ["Ga", 0.5265, 0.0344, 0.4527], ["In", 0.7523, 0.2447, 0.4433], ["Ga", 0.522, 0.509, 0.4507], ["In", 0.7428, 0.7393, 0.4565], ["Sb", 0.1169, 0.3781, 0.4182], ["Sb", 0.3747, 0.1322, 0.4142], ["Sb", 0.1075, 0.8732, 0.4121], ["Sb", 0.3694, 0.6276, 0.4179], ["Sb", 0.6127, 0.374, 0.4053], ["Sb", 0.8994, 0.1164, 0.4099], ["Sb", 0.6116, 0.8743, 0.4125], ["Sb", 0.8814, 0.6223, 0.4101], ["Ga", 0.0024, 0.2539, 0.3679], ["In", 0.2486, 0.0005, 0.3676], ["Ga", 0.9963, 0.7479, 0.3659], ["In", 0.2477, 0.4986, 0.3688], ["Ga", 0.4905, 0.2446, 0.3651], ["In", 0.7507, 0.0002, 0.3678], ["Ga", 0.4928, 0.7487, 0.369], ["In", 0.7515, 0.5021, 0.3645], ["Sb", 0.1164, 0.125, 0.3208], ["Sb", 0.3836, 0.375, 0.3208], ["Sb", 0.1164, 0.625, 0.3208], ["Sb", 0.3836, 0.875, 0.3208], ["Sb", 0.6164, 0.125, 0.3208], ["Sb", 0.8836, 0.375, 0.3208], ["Sb", 0.6164, 0.625, 0.3208], ["Sb", 0.8836, 0.875, 0.3208], ["Ga", 0.0, 0.0, 0.275], ["In", 0.25, 0.25, 0.275], ["Ga", 0.0, 0.5, 0.275], ["In", 0.25, 0.75, 0.275], ["Ga", 0.5, 0.0, 0.275], ["In", 0.75, 0.25, 0.275], ["Ga", 0.5, 0.5, 0.275], ["In", 0.75, 0.75, 0.275], ["Sb", 0.1164, 0.375, 0.2291], ["Sb", 0.3836, 0.125, 0.2291], ["Sb", 0.1164, 0.875, 0.2291], ["Sb", 0.3836, 0.625, 0.2291], ["Sb", 0.6164, 0.375, 0.2291], ["Sb", 0.8836, 0.125, 0.2291], ["Sb", 0.6164, 0.875, 0.2291], ["Sb", 0.8836, 0.625, 0.2291], ["Ga", 0.0, 0.25, 0.1833], ["In", 0.25, 0.0, 0.1833], ["Ga", 0.0, 0.75, 0.1833], ["In", 0.25, 0.5, 0.1833], ["Ga", 0.5, 0.25, 0.1833], ["In", 0.75, 0.0, 0.1833], ["Ga", 0.5, 0.75, 0.1833], ["In", 0.75, 0.5, 0.1833], ["Sb", 0.1164, 0.125, 0.1375], ["Sb", 0.3836, 0.375, 0.1375], ["Sb", 0.1164, 0.625, 0.1375], ["Sb", 0.3836, 0.875, 0.1375], ["Sb", 0.6164, 0.125, 0.1375], ["Sb", 0.8836, 0.375, 0.1375], ["Sb", 0.6164, 0.625, 0.1375], ["Sb", 0.8836, 0.875, 0.1375], ["Ga", 0.001, 0.9989, 0.0901], ["In", 0.2471, 0.2517, 0.0919], ["Ga", 0.0003, 0.4947, 0.093], ["In", 0.2522, 0.7496, 0.0914], ["Ga", 0.5004, 0.0006, 0.0937], ["In", 0.7484, 0.2523, 0.0908], ["Ga", 0.4985, 0.5059, 0.0912], ["In", 0.7539, 0.7491, 0.0919], ["Sb", 0.1062, 0.3683, 0.0467], ["Sb", 0.3924, 0.1314, 0.0512], ["Sb", 0.1161, 0.8652, 0.0437], ["Sb", 0.3998, 0.6438, 0.0446], ["Sb", 0.6284, 0.3967, 0.0467], ["Sb", 0.8725, 0.1176, 0.0445], ["Sb", 0.6324, 0.892, 0.0486], ["Sb", 0.8842, 0.6168, 0.0479], ["Ga", 0.948, 0.2732, 0.003], ["In", 0.2749, 0.9851, 0.0102], ["Ga", 0.0305, 0.6996, 0.0037], ["In", 0.242, 0.5173, 0.0146], ["Ga", 0.4894, 0.2838, 0.0108], ["In", 0.739, 0.0089, 0.9898], ["Ga", 0.5535, 0.76, 0.9998], ["In", 0.7423, 0.5292, 0.9915], ["Al", 0.2889, 0.4524, 0.5948], ["Ta", 0.8883, 0.7182, 0.771], ["O", 0.1849, 0.0875, 0.9759], ["O", 0.7412, 0.1456, 0.8781], ["Al", 0.7714, 0.7523, 0.5444], ["O", 0.5853, 0.5335, 0.9172], ["O", 0.8228, 0.3872, 0.6622], ["O", 0.0625, 0.7635, 0.6585], ["Ta", 0.1168, 0.2736, 0.7159], ["Ta", 0.8955, 0.3856, 0.9301], ["O", 0.0306, 0.6794, 0.5553], ["O", 0.841, 0.7957, 0.7286], ["O", 0.097, 0.8756, 0.5832], ["O", 0.0232, 0.8519, 0.5046], ["O", 0.5048, 0.9884, 0.5719], ["O", 0.822, 0.8933, 0.468], ["O", 0.0663, 0.1393, 0.7272], ["O", 0.797, 0.886, 0.958], ["O", 0.6034, 0.0316, 0.9519], ["Ta", 0.3733, 0.9324, 0.5346], ["O", 0.8661, 0.7839, 0.8828], ["O", 0.0121, 0.6964, 0.7238], ["O", 0.1335, 0.5744, 0.7748], ["Ta", 0.862, 0.3711, 0.5221], ["Al", 0.2413, 0.6314, 0.7966], ["Al", 0.6295, 0.9458, 0.5569], ["O", 0.9124, 0.5667, 0.7666], ["O", 0.5536, 0.0893, 0.6403], ["O", 0.9278, 0.0066, 0.8128], ["Ta", 0.6055, 0.194, 0.7834], ["Ta", 0.9056, 0.8242, 0.9319], ["O", 0.6111, 0.3496, 0.7042], ["O", 0.2414, 0.6816, 0.5585], ["O", 0.5142, 0.1662, 0.8224], ["Al", 0.4415, 0.5959, 0.804], ["O", 0.218, 0.4886, 0.8845], ["O", 0.4015, 0.941, 0.9764], ["Ta", 0.8044, 0.0496, 0.839], ["Al", 0.0369, 0.9967, 0.889], ["O", 0.1665, 0.1906, 0.5961], ["Al", 0.1603, 0.7865, 0.868], ["O", 0.0177, 0.918, 0.9303], ["Al", 0.7554, 0.7874, 0.8523], ["O", 0.6593, 0.9029, 0.6062], ["Al", 0.3862, 0.2181, 0.7317], ["O", 0.7307, 0.3169, 0.9304], ["Ta", 0.3037, 0.8668, 0.6617], ["Al", 0.661, 0.1667, 0.5155], ["O", 0.111, 0.615, 0.6135], ["O", 0.6568, 0.7293, 0.8805], ["Al", 0.4786, 0.2189, 0.8665], ["O", 0.6832, 0.8503, 0.5259], ["O", 0.4854, 0.6832, 0.6264], ["O", 0.9877, 0.4826, 0.5221], ["O", 0.1508, 0.9588, 0.7813], ["O", 0.872, 0.4112, 0.4703], ["O", 0.6239, 0.5339, 0.694], ["O", 0.7047, 0.4651, 0.8472], ["O", 0.4422, 0.9004, 0.6511], ["O", 0.7365, 0.9254, 0.8465], ["O", 0.3182, 0.5371, 0.8215], ["O", 0.3458, 0.2836, 0.5066], ["O", 0.4157, 0.2314, 0.5922], ["O", 0.3676, 0.2982, 0.8559], ["Ta", 0.576, 0.6626, 0.6673], ["O", 0.0697, 0.6429, 0.4768], ["Ta", 0.3728, 0.6833, 0.5837], ["Ta", 0.2948, 0.9699, 0.7691], ["O", 0.9521, 0.243, 0.9497], ["O", 0.415, 0.8188, 0.5662], ["O", 0.4938, 0.4886, 0.8411], ["O", 0.0479, 0.0498, 0.6391], ["O", 0.4342, 0.6905, 0.8969], ["O", 0.8489, 0.6985, 0.5069], ["O", 0.1321, 0.6214, 0.979], ["O", 0.9147, 0.0626, 0.8846], ["Ta", 0.1511, 0.0439, 0.5938], ["O", 0.6745, 0.5362, 0.6256], ["Al", 0.9966, 0.9111, 0.5507], ["O", 0.4592, 0.7222, 0.8231], ["Ta", 0.3837, 0.8211, 0.8539], ["O", 0.7082, 0.0483, 0.5364], ["O", 0.2369, 0.4757, 0.9567], ["O", 0.2736, 0.8352, 0.8899], ["O", 0.8762, 0.3967, 0.987], ["O", 0.7918, 0.7051, 0.5931], ["Ta", 0.5105, 0.4422, 0.7279], ["Al", 0.0382, 0.9225, 0.8067], ["Ta", 0.668, 0.4288, 0.8974], ["O", 0.4083, 0.4388, 0.9144], ["O", 0.9729, 0.4547, 0.604], ["O", 0.7737, 0.1304, 0.9494], ["Al", 0.1703, 0.2749, 0.6354], ["O", 0.4841, 0.8989, 0.8831], ["O", 0.2606, 0.7852, 0.6194], ["O", 0.8609, 0.8807, 0.5536], ["Ta", 0.4529, 0.3292, 0.5369], ["O", 0.755, 0.2681, 0.5063], ["O", 0.782, 0.7273, 0.8078], ["Al", 0.5628, 0.5841, 0.5202], ["Al", 0.3903, 0.742, 0.7324], ["O", 0.4504, 0.6195, 0.5458], ["O", 0.3801, 0.3681, 0.9969], ["O", 0.408, 0.4924, 0.6939], ["O", 0.3869, 0.8705, 0.7486], ["O", 0.4664, 0.9927, 0.4988], ["Ta", 0.5639, 0.6879, 0.9178], ["O", 0.6301, 0.1314, 0.4676], ["O", 0.9428, 0.7099, 0.9615], ["O", 0.9116, 0.0445, 0.5007], ["Ta", 0.6388, 0.182, 0.9271], ["Al", 0.0042, 0.1392, 0.5195], ["Al", 0.7392, 0.5715, 0.5826], ["Ta", 0.1225, 0.0434, 0.6854], ["O", 0.5592, 0.2356, 0.9676], ["O", 0.4092, 0.2322, 0.6802], ["O", 0.5448, 0.5307, 0.7736], ["O", 0.5146, 0.1196, 0.8999], ["O", 0.2743, 0.2671, 0.9314], ["O", 0.2541, 0.3862, 0.6386], ["O", 0.0155, 0.4763, 0.9236], ["O", 0.9516, 0.2607, 0.5359], ["Al", 0.8637, 0.173, 0.9109], ["O", 0.6046, 0.3228, 0.629], ["O", 0.7926, 0.4578, 0.5594], ["O", 0.1254, 0.0998, 0.8923], ["O", 0.0409, 0.3921, 0.7367], ["Ta", 0.138, 0.5572, 0.9241], ["O", 0.1774, 0.5565, 0.6918], ["Al", 0.534, 0.964, 0.6214], ["Ta", 0.3562, 0.4418, 0.865], ["O", 0.729, 0.1138, 0.7963], ["O", 0.3183, 0.5673, 0.6218], ["Ta", 0.0556, 0.5278, 0.5693], ["O", 0.2298, 0.9929, 0.6389], ["O", 0.3311, 0.1056, 0.756], ["Al", 0.6049, 0.4533, 0.8126], ["O", 0.0167, 0.9448, 0.7066], ["O", 0.1122, 0.6835, 0.8978], ["O", 0.8924, 0.2998, 0.8868], ["Al", 0.8003, 0.9554, 0.5138], ["Ta", 0.6806, 0.417, 0.6603], ["O", 0.0312, 0.0477, 0.5584], ["O", 0.5279, 0.1614, 0.7414], ["O", 0.2911, 0.8528, 0.5019], ["O", 0.4354, 0.341, 0.7524], ["O", 0.6852, 0.7524, 0.6619], ["O", 0.1788, 0.451, 0.5652], ["Al", 0.0856, 0.6275, 0.6627], ["O", 0.0578, 0.3261, 0.6626], ["O", 0.5189, 0.4476, 0.5061], ["O", 0.5664, 0.2367, 0.5399], ["Al", 0.9565, 0.4215, 0.653], ["O", 0.1891, 0.1843, 0.6738], ["O", 0.0774, 0.8976, 0.8559], ["O", 0.6277, 0.6527, 0.9745], ["Al", 0.2891, 0.5075, 0.6677], ["O", 0.5782, 0.3039, 0.887], ["O", 0.2704, 0.0154, 0.5603], ["O", 0.7885, 0.4985, 0.9265], ["O", 0.1154, 0.1484, 0.4921], ["O", 0.5393, 0.8175, 0.9494], ["Al", 0.3333, 0.3793, 0.9505], ["O", 0.348, 0.9349, 0.8197], ["O", 0.8663, 0.8582, 0.65], ["O", 0.9822, 0.5384, 0.6787], ["Al", 0.1423, 0.743, 0.589], ["Ta", 0.9555, 0.8219, 0.69], ["O", 0.5105, 0.7101, 0.7109], ["O", 0.9907, 0.7966, 0.7942], ["Ta", 0.0372, 0.5454, 0.7369], ["O", 0.4065, 0.425, 0.5735], ["O", 0.2281, 0.7396, 0.8269], ["O", 0.6689, 0.6333, 0.546], ["O", 0.3027, 0.7496, 0.6937], ["Al", 0.9878, 0.7157, 0.5082], ["O", 0.6326, 0.3388, 0.7872], ["O", 0.3527, 0.6448, 0.765], ["Ta", 0.4757, 0.9722, 0.9313], ["O", 0.5999, 0.6183, 0.4728], ["O", 0.3428, 0.0455, 0.9168], ["Ta", 0.4919, 0.2201, 0.6362], ["Al", 0.7572, 0.8125, 0.625], ["O", 0.2345, 0.9547, 0.7066], ["Ta", 0.2292, 0.129, 0.9281], ["O", 0.2487, 0.2894, 0.7337]]}, "structure_after_r2scan": {"lattice_angstrom": [[12.697, 0.0, 0.0], [0.0, 12.697, 0.0], [0.0, 0.0, 34.634]], "sites_fractional": [["Ga", 0.9651, 0.9388, 0.4613], ["In", 0.2251, 0.225, 0.4606], ["Ga", 0.9966, 0.5004, 0.4617], ["In", 0.2185, 0.7377, 0.4655], ["Ga", 0.532, 0.0285, 0.4518], ["In", 0.7604, 0.2507, 0.445], ["Ga", 0.5325, 0.5229, 0.4439], ["In", 0.7471, 0.7392, 0.4556], ["Sb", 0.1142, 0.3737, 0.4164], ["Sb", 0.378, 0.1253, 0.4132], ["Sb", 0.1102, 0.8669, 0.4123], ["Sb", 0.3713, 0.6302, 0.416], ["Sb", 0.616, 0.3703, 0.4048], ["Sb", 0.9009, 0.1167, 0.4107], ["Sb", 0.6151, 0.8715, 0.4114], ["Sb", 0.8835, 0.6185, 0.4107], ["Ga", 0.0005, 0.2522, 0.3666], ["In", 0.2477, 0.9974, 0.3673], ["Ga", 0.9961, 0.7456, 0.3656], ["In", 0.2472, 0.4972, 0.3686], ["Ga", 0.4896, 0.2432, 0.3644], ["In", 0.7515, 0.0014, 0.3678], ["Ga", 0.4946, 0.7507, 0.3674], ["In", 0.7523, 0.5013, 0.3639], ["Sb", 0.1164, 0.125, 0.3208], ["Sb", 0.3836, 0.375, 0.3208], ["Sb", 0.1164, 0.625, 0.3208], ["Sb", 0.3836, 0.875, 0.3208], ["Sb", 0.6164, 0.125, 0.3208], ["Sb", 0.8836, 0.375, 0.3208], ["Sb", 0.6164, 0.625, 0.3208], ["Sb", 0.8836, 0.875, 0.3208], ["Ga", 0.0, 0.0, 0.275], ["In", 0.25, 0.25, 0.275], ["Ga", 0.0, 0.5, 0.275], ["In", 0.25, 0.75, 0.275], ["Ga", 0.5, 0.0, 0.275], ["In", 0.75, 0.25, 0.275], ["Ga", 0.5, 0.5, 0.275], ["In", 0.75, 0.75, 0.275], ["Sb", 0.1164, 0.375, 0.2291], ["Sb", 0.3836, 0.125, 0.2291], ["Sb", 0.1164, 0.875, 0.2291], ["Sb", 0.3836, 0.625, 0.2291], ["Sb", 0.6164, 0.375, 0.2291], ["Sb", 0.8836, 0.125, 0.2291], ["Sb", 0.6164, 0.875, 0.2291], ["Sb", 0.8836, 0.625, 0.2291], ["Ga", 0.0, 0.25, 0.1833], ["In", 0.25, 0.0, 0.1833], ["Ga", 0.0, 0.75, 0.1833], ["In", 0.25, 0.5, 0.1833], ["Ga", 0.5, 0.25, 0.1833], ["In", 0.75, 0.0, 0.1833], ["Ga", 0.5, 0.75, 0.1833], ["In", 0.75, 0.5, 0.1833], ["Sb", 0.1164, 0.125, 0.1375], ["Sb", 0.3836, 0.375, 0.1375], ["Sb", 0.1164, 0.625, 0.1375], ["Sb", 0.3836, 0.875, 0.1375], ["Sb", 0.6164, 0.125, 0.1375], ["Sb", 0.8836, 0.375, 0.1375], ["Sb", 0.6164, 0.625, 0.1375], ["Sb", 0.8836, 0.875, 0.1375], ["Ga", 0.0039, 0.9944, 0.0907], ["In", 0.2488, 0.2498, 0.0927], ["Ga", 0.0021, 0.4918, 0.0928], ["In", 0.2544, 0.7472, 0.0908], ["Ga", 0.502, 0.9993, 0.094], ["In", 0.7525, 0.2483, 0.0907], ["Ga", 0.502, 0.5036, 0.0912], ["In", 0.7567, 0.7471, 0.0915], ["Sb", 0.1091, 0.3649, 0.0462], ["Sb", 0.3935, 0.1302, 0.0514], ["Sb", 0.1175, 0.8606, 0.0419], ["Sb", 0.4001, 0.6366, 0.0431], ["Sb", 0.6324, 0.3942, 0.0464], ["Sb", 0.8771, 0.1101, 0.045], ["Sb", 0.6312, 0.8878, 0.0482], ["Sb", 0.8885, 0.6143, 0.0464], ["Ga", 0.9577, 0.2623, 0.0035], ["In", 0.2762, 0.9849, 0.0106], ["Ga", 0.0395, 0.6912, 0.0016], ["In", 0.2503, 0.5034, 0.0118], ["Ga", 0.4926, 0.2795, 0.0114], ["In", 0.7467, 0.9975, 0.9905], ["Ga", 0.5499, 0.7524, 0.0011], ["In", 0.7464, 0.5259, 0.9917], ["Al", 0.3006, 0.426, 0.5899], ["Ta", 0.8857, 0.705, 0.7714], ["O", 0.1897, 0.075, 0.9714], ["O", 0.7457, 0.1338, 0.8793], ["Al", 0.7806, 0.7426, 0.544], ["O", 0.5837, 0.5254, 0.919], ["O", 0.8342, 0.3756, 0.6602], ["O", 0.0763, 0.743, 0.6628], ["Ta", 0.1209, 0.2574, 0.7157], ["Ta", 0.8952, 0.3735, 0.9316], ["O", 0.0414, 0.6674, 0.5527], ["O", 0.8432, 0.7813, 0.7282], ["O", 0.1041, 0.8609, 0.5822], ["O", 0.0298, 0.8426, 0.5035], ["O", 0.5121, 0.9747, 0.5743], ["O", 0.8268, 0.8886, 0.4676], ["O", 0.0685, 0.1236, 0.7257], ["O", 0.8076, 0.8768, 0.9577], ["O", 0.6142, 0.0196, 0.9506], ["Ta", 0.3847, 0.9214, 0.5341], ["O", 0.8737, 0.7762, 0.8819], ["O", 0.0086, 0.6762, 0.7261], ["O", 0.1348, 0.5448, 0.7704], ["Ta", 0.8656, 0.3597, 0.5234], ["Al", 0.238, 0.6119, 0.7922], ["Al", 0.6352, 0.933, 0.5577], ["O", 0.9056, 0.5497, 0.7684], ["O", 0.573, 0.0683, 0.6473], ["O", 0.9351, 0.9971, 0.8137], ["Ta", 0.6137, 0.1836, 0.7874], ["Ta", 0.9145, 0.8142, 0.9312], ["O", 0.6201, 0.3336, 0.7047], ["O", 0.2528, 0.6701, 0.555], ["O", 0.5253, 0.1567, 0.8272], ["Al", 0.4408, 0.5814, 0.8029], ["O", 0.2152, 0.4714, 0.8827], ["O", 0.4096, 0.9488, 0.9779], ["Ta", 0.8112, 0.0388, 0.8402], ["Al", 0.0439, 0.9837, 0.8879], ["O", 0.1741, 0.1753, 0.5954], ["Al", 0.1607, 0.7656, 0.8628], ["O", 0.0281, 0.9063, 0.9297], ["Al", 0.7606, 0.7784, 0.853], ["O", 0.6691, 0.8895, 0.6066], ["Al", 0.3895, 0.2052, 0.737], ["O", 0.7344, 0.3081, 0.9314], ["Ta", 0.3107, 0.8503, 0.6606], ["Al", 0.66, 0.1546, 0.5142], ["O", 0.121, 0.6051, 0.6111], ["O", 0.6644, 0.7204, 0.8823], ["Al", 0.4785, 0.2107, 0.8697], ["O", 0.6903, 0.8396, 0.5259], ["O", 0.4924, 0.6695, 0.625], ["O", 0.9913, 0.4725, 0.5204], ["O", 0.154, 0.9423, 0.7801], ["O", 0.8705, 0.395, 0.4707], ["O", 0.6373, 0.5183, 0.6945], ["O", 0.7037, 0.455, 0.8494], ["O", 0.4486, 0.8854, 0.6509], ["O", 0.7407, 0.9154, 0.8463], ["O", 0.3163, 0.5259, 0.8203], ["O", 0.3516, 0.2981, 0.4917], ["O", 0.414, 0.1864, 0.6073], ["O", 0.3693, 0.2869, 0.8542], ["Ta", 0.5828, 0.6429, 0.6661], ["O", 0.0751, 0.6348, 0.4743], ["Ta", 0.3836, 0.6683, 0.5813], ["Ta", 0.2989, 0.9516, 0.7694], ["O", 0.9577, 0.2313, 0.9502], ["O", 0.4311, 0.8, 0.5608], ["O", 0.4925, 0.4787, 0.84], ["O", 0.0548, 0.037, 0.6387], ["O", 0.4428, 0.6827, 0.896], ["O", 0.8562, 0.6909, 0.5058], ["O", 0.1403, 0.6112, 0.9763], ["O", 0.9205, 0.0498, 0.8858], ["Ta", 0.1591, 0.0293, 0.5932], ["O", 0.6753, 0.5236, 0.6252], ["Al", 0.0042, 0.899, 0.5499], ["O", 0.4594, 0.7088, 0.8212], ["Ta", 0.3977, 0.8091, 0.8545], ["O", 0.7096, 0.038, 0.5359], ["O", 0.23, 0.4514, 0.9548], ["O", 0.2775, 0.8076, 0.8844], ["O", 0.8829, 0.3837, 0.9879], ["O", 0.7978, 0.6929, 0.5927], ["Ta", 0.5204, 0.4274, 0.728], ["Al", 0.0417, 0.909, 0.8063], ["Ta", 0.6674, 0.4208, 0.8996], ["O", 0.4066, 0.4327, 0.9127], ["O", 0.9882, 0.4408, 0.603], ["O", 0.7797, 0.122, 0.9508], ["Al", 0.186, 0.255, 0.6357], ["O", 0.4952, 0.8899, 0.8828], ["O", 0.2726, 0.7688, 0.6167], ["O", 0.8681, 0.8709, 0.553], ["Ta", 0.4632, 0.334, 0.5211], ["O", 0.7531, 0.26, 0.5095], ["O", 0.7798, 0.7167, 0.8083], ["Al", 0.5742, 0.5835, 0.5166], ["Al", 0.3947, 0.7237, 0.7309], ["O", 0.4608, 0.5979, 0.5444], ["O", 0.3855, 0.3634, 0.9944], ["O", 0.428, 0.4737, 0.689], ["O", 0.3892, 0.8507, 0.7484], ["O", 0.4782, 0.9837, 0.499], ["Ta", 0.5699, 0.6805, 0.9193], ["O", 0.6388, 0.123, 0.4654], ["O", 0.9501, 0.6971, 0.9596], ["O", 0.917, 0.0363, 0.5012], ["Ta", 0.6438, 0.1718, 0.9291], ["Al", 0.0112, 0.1295, 0.5195], ["Al", 0.7429, 0.561, 0.5827], ["Ta", 0.1283, 0.0266, 0.6852], ["O", 0.5684, 0.2237, 0.9704], ["O", 0.4169, 0.2164, 0.6872], ["O", 0.5501, 0.5198, 0.7733], ["O", 0.5119, 0.1121, 0.9038], ["O", 0.2988, 0.2446, 0.9287], ["O", 0.2704, 0.3647, 0.6348], ["O", 0.0116, 0.4672, 0.9222], ["O", 0.9556, 0.2494, 0.5362], ["Al", 0.8702, 0.1607, 0.9123], ["O", 0.6119, 0.3074, 0.6301], ["O", 0.7998, 0.4478, 0.5609], ["O", 0.1325, 0.0876, 0.8884], ["O", 0.0324, 0.3713, 0.7339], ["Ta", 0.1364, 0.5429, 0.9228], ["O", 0.201, 0.5357, 0.6856], ["Al", 0.5448, 0.9516, 0.6237], ["Ta", 0.3536, 0.43, 0.8635], ["O", 0.7394, 0.1048, 0.7973], ["O", 0.336, 0.5415, 0.6152], ["Ta", 0.0661, 0.5158, 0.5674], ["O", 0.2313, 0.9724, 0.6387], ["O", 0.3354, 0.0887, 0.7585], ["Al", 0.607, 0.4442, 0.8136], ["O", 0.0237, 0.9268, 0.7062], ["O", 0.1136, 0.6667, 0.8947], ["O", 0.8962, 0.2871, 0.8883], ["Al", 0.8056, 0.9476, 0.514], ["Ta", 0.6898, 0.4015, 0.6599], ["O", 0.0412, 0.0349, 0.5571], ["O", 0.5318, 0.1497, 0.747], ["O", 0.2994, 0.8475, 0.5007], ["O", 0.4379, 0.3337, 0.7535], ["O", 0.6898, 0.736, 0.6617], ["O", 0.1889, 0.4394, 0.5613], ["Al", 0.1065, 0.608, 0.6614], ["O", 0.0719, 0.3106, 0.6611], ["O", 0.5371, 0.452, 0.498], ["O", 0.5493, 0.2206, 0.5313], ["Al", 0.9696, 0.4051, 0.6518], ["O", 0.199, 0.1668, 0.6748], ["O", 0.0828, 0.8836, 0.8548], ["O", 0.6304, 0.6492, 0.9751], ["Al", 0.3091, 0.4851, 0.6625], ["O", 0.5784, 0.2945, 0.8902], ["O", 0.2794, 0.9996, 0.561], ["O", 0.7873, 0.4904, 0.9286], ["O", 0.1203, 0.1423, 0.4913], ["O", 0.5349, 0.8101, 0.9502], ["Al", 0.3356, 0.3651, 0.9482], ["O", 0.3534, 0.9194, 0.8195], ["O", 0.8775, 0.835, 0.6498], ["O", 0.9982, 0.5224, 0.6779], ["Al", 0.154, 0.7296, 0.5858], ["Ta", 0.9636, 0.8019, 0.691], ["O", 0.5146, 0.6902, 0.7092], ["O", 0.9864, 0.7865, 0.7936], ["Ta", 0.0251, 0.5241, 0.7375], ["O", 0.411, 0.3812, 0.5667], ["O", 0.2066, 0.721, 0.8186], ["O", 0.6791, 0.6228, 0.5444], ["O", 0.3078, 0.7333, 0.6921], ["Al", 0.9945, 0.7063, 0.5065], ["O", 0.636, 0.3301, 0.7882], ["O", 0.3547, 0.625, 0.7625], ["Ta", 0.4825, 0.9636, 0.932], ["O", 0.6077, 0.6283, 0.47], ["O", 0.3429, 0.0173, 0.9125], ["Ta", 0.5043, 0.1979, 0.6449], ["Al", 0.7639, 0.7976, 0.6257], ["O", 0.2425, 0.9394, 0.7059], ["Ta", 0.2385, 0.1116, 0.9241], ["O", 0.249, 0.2724, 0.737]]}, "definitions": "The barrier for holes is the channel's valence edge less the insulator's, and that for electrons is the insulator's conduction edge less the channel's. By our own rule, the glass's valence edge passes over one filled level for every 20 anions, which in oxides usually puts it 0.2 to 0.7 eV under the highest, and with nitrogen can put it further. Its conduction edge passes over up to as many empty levels that are spread over fewer than ten atoms.", "notes_on_the_results": {"caveats": ["The channel has next to no gap in this calculation, and any that the real one has would lower the barrier for electrons."]}, "run_times": ["r²SCAN and HSE06 on the channel's crystal in our DFT code (8 atoms): 296 s on 16 vCPUs (Intel Xeon).", "melt, quench and vibrations of the glass with PET-MAD, 6 runs (108 atoms): 1,697 to 1,790 s each on 4 vCPUs (AMD EPYC).", "r²SCAN relaxation of the glass in our DFT code, 6 runs (108 atoms): 125 to 575 s each on 16 vCPUs (AMD EPYC).", "levels of the glass in our DFT code, once with HSE06 and twice with dielectric-dependent PBE0, 6 runs (108 atoms): 189 to 618 s each on 16 vCPUs (AMD EPYC, Intel Xeon).", "melt and quench of the insulator on the channel with PET-MAD, 10 runs (274 atoms): 667 to 1,857 s each on 16 vCPUs (AMD EPYC, Intel Xeon).", "r²SCAN relaxation of the stack in our DFT code, 10 runs (274 atoms): 377 to 624 s each on 16 vCPUs (AMD EPYC, Intel Xeon)."]}